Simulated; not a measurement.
{"formula": "Na3Y3PtO8", "space_group": "R-3m", "property": "electric field gradients and quadrupole couplings", "method": {"name": "r²SCAN", "program": "dft", "known_error": "In our tests on 74 crystals, 83 quadrupole couplings of various elements lay typically 10% from the measured ones, and within 25% four times in five, though small ones can be far off."}, "notes": ["The gradients are for atoms at rest. Vzz is the tensor's principal value of largest size. A coupling is the size of eQVzz/h, for the isotope's tabulated quadrupole moment Q (Stone, IAEA, INDC(NDS)-0833, 2021). A site's number counts its element's sites in the structure's order.", "Spin–orbit coupling is left out, which can move the gradients at and beside Pt. In our tests it moved some heavy elements' by next to nothing, and Bi's in Bi₂Se₃ by over half.", "The remaining notes are on the crystal's structure and ground state.", "In our tests on compounds of Rh, Ir, Pd, Pt or Au with oxygen or a halogen, the gap in r²SCAN was typically 30 to 50% narrower than HSE06's, which may itself be too wide.", "With spin–orbit coupling a gap in r²SCAN is usually too narrow, so it needn't be nearer the real one than the gap without."], "structure": {"cell": {"a": 6.661, "c": 16.358}, "sites": [["Na", "9d", 0.5, 0, 0.5], ["Y", "9e", 0.5, 0, 0], ["Pt", "3a", 0, 0, 0], ["O", "6c", 0, 0, 0.2633], ["O", "18h", 0.1526, 0.8474, 0.0678]], "relaxed_in": "r²SCAN", "starting_structure": "a calculated one from the Alexandria database"}, "values": {"sites": {"Na": {"Vzz_1e21_V_per_m2": -0.71, "asymmetry": 0.15, "Vzz_axis": "at 39° to its shortest bond (to O)", "isotope": "23Na", "quadrupole_coupling_size_MHz": 1.78, "highest_NQR_line_MHz": 0.892}, "Y": {"Vzz_1e21_V_per_m2": 12.4, "asymmetry": 0.07}, "Pt": {"Vzz_1e21_V_per_m2": null}, "O1": {"Vzz_1e21_V_per_m2": 1.22, "asymmetry": 0.0, "isotope": "17O", "quadrupole_coupling_size_MHz": 0.758, "highest_NQR_line_MHz": 0.227}, "O2": {"Vzz_1e21_V_per_m2": 12.6, "asymmetry": 0.02, "isotope": "17O", "quadrupole_coupling_size_MHz": 7.8, "highest_NQR_line_MHz": 2.34}}}, "ground_state": {"method": "r²SCAN", "program": "dft", "energy_above_hull_meV_per_atom": 71, "magnetic_order": "none"}, "notes_on_the_results": {"notes": ["In 10²¹ V/m², Vzz comes out as −6.12 (asymmetry 0.00) at Pt. That isn't given as a value, since it's what is left of large parts that cancel, on which our codes have disagreed."]}, "run_times": {"this_property": ["r²SCAN single point with electric field gradients (15 atoms, 6×6×6 k-mesh): 17 s on 4 vCPUs (Intel Xeon)."]}}